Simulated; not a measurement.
{"formula": "ScTiAl", "space_group": "P6_3/mmc", "property": "Bader charges", "method": {"name": "r²SCAN, with Bader's analysis of the density", "program": "our DFT code", "known_error": "In our tests on over 100 crystals, our DFT code's and VASP's mean charges of an element differed by 0.01 e in the median, and by about 0.3 e at most, in perchlorates, where our DFT code's match a calculation with all the electrons."}, "notes": ["A Bader charge is not an oxidation state: in a salt it's usually smaller, and in an alloy it also counts how the atoms share the space.", "Our own script averages the atoms' charges, and gives any maximum of the density on a bond between two like atoms of a non-metal or metalloid to those atoms.", "Electrons between the atoms, as in an electride, count as an atom's unless the density has a maximum there.", "The remaining notes are on the crystal's structure and ground state.", "r²SCAN can give a metal moments that are too large, or that the real one lacks, and can choose the wrong order."], "structure": {"cell": {"a": 4.731, "c": 5.862}, "sites": [["Sc", "2a", 0, 0, 0], ["Ti", "2c", "1/3", "2/3", 0.25], ["Al", "2d", "1/3", "2/3", 0.75]], "relaxed_in": "r²SCAN", "starting_structure": "a calculated one from the Alexandria database"}, "values": {"mean_charges_e": {"Sc": 1.25, "Ti": 0.44, "Al": -1.7}, "mean_basin_volumes_Å3": {"Sc": 12.7, "Ti": 16.7, "Al": 27.4}}, "ground_state": {"method": "r²SCAN", "program": "our DFT code", "energy_above_hull_meV_per_atom": 61, "magnetic_order": "ferromagnetic"}, "run_times": {"this_property": ["Our DFT code, r²SCAN single point with Bader charges (6 atoms, 1,210 k-points, spin-polarised): 76 s on 4 vCPUs (Intel Xeon)."]}}